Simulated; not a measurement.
{"formula": "Sr3Sc2MoO9", "space_group": "C2/m", "property": "spin–orbit splittings at the band edges", "method": {"name": "r²SCAN with spin–orbit coupling", "program": "dft", "known_error": "In our tests on 11 semiconductors with no atom heavier than tellurium, r²SCAN's split-off energies were typically 5% under the measured ones (in Carrier and Wei, arXiv:cond-mat/0403409), while its gaps are usually too narrow, and its spin splittings have had only one test against measurement (Sakano et al., arXiv:1205.3005)."}, "notes": ["The bands, and so the gap, were made self-consistent with spin–orbit coupling, with no atom moved.", "The crystal has an inversion, which with time reversal keeps every level twofold, so no band's spins are split.", "Coordinates of k are in the reciprocal axes of the conventional cell.", "The remaining notes are on the crystal's structure and ground state.", "The gap in r²SCAN is typically 20 to 30% too narrow, by our tests."], "values": {"r²SCAN_gap_without_the_coupling_eV": 2.23, "r²SCAN_gap_with_the_coupling_eV": 2.22, "valence_top_at": "near k = (0.83, 0, 0)", "conduction_bottom_at": "near k = (0.99, 0.26, 0)", "valence_spin_splitting_meV": 0, "valence_spin_splitting_coefficient_α_eV_Å": 0, "conduction_spin_splitting_meV": 0, "conduction_spin_splitting_coefficient_α_eV_Å": 0}, "structure": {"cell": {"a": 17.886, "b": 8.141, "c": 5.652, "beta": 108.36}, "sites": [["Sr", "4g", 0, 0.2378, 0], ["Sr", "8j", 0.1607, 0.243, 0.6675], ["Sc", "2c", 0, 0, 0.5], ["Sc", "2d", 0, 0.5, 0.5], ["Sc", "4i", 0.1664, 0, 0.1705], ["Mo", "4i", 0.3331, 0, 0.829], ["O", "4h", 0, 0.2542, 0.5], ["O", "4i", 0.0721, 0, 0.8703], ["O", "4i", 0.1033, 0, 0.4004], ["O", "4i", 0.2409, 0, 0.9312], ["O", "4i", 0.2743, 0, 0.484], ["O", "4i", 0.3978, 0, 0.1746], ["O", "4i", 0.4278, 0, 0.7395], ["O", "8j", 0.1705, 0.2631, 0.1709]], "relaxed_in": "r²SCAN", "starting_structure": "a guess, made by putting other elements into another crystal's structure, and relaxing or resizing it with learned potentials"}, "ground_state": {"method": "r²SCAN", "program": "dft", "energy_above_hull_meV_per_atom": 0, "magnetic_order": "none"}, "notes_on_the_results": {"notes": ["Without the coupling, neither edge is a threefold level that lies clear of the other bands, so no split-off energy is given."]}, "run_times": {"this_property": ["r²SCAN+SOC single point with band energies (30 atoms, 24 k-points, with a search for the band edges over many further k-points): 39 s on 16 vCPUs (AMD EPYC)."]}}